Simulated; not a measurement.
{"fragment": "NH2", "formula": "H2N", "covered_by": "Cl*, 7 in the cell, or 6.9 a nm²", "face": "Ru(0001)", "about": "Part of a network of reactions for the thermal atomic layer deposition of Ru on itself. The slab was cut from the crystal at rev-vdW-DF2's lattice (a = 2.711, c = 4.276 Å), and is 6.4 Å thick, with its lowest 50% of atoms held. In rev-vdW-DF2's tests of this slab with Cl, CO and an adatom, a finer k-mesh than the energies' moved an energy of adsorption by up to 0.01 eV (0.5%), a wider cell (where the site was the same) by 0.01 eV (0.6%), and more held layers by 0.07 eV (3.3%), where the percentages are of those energies' mean size.", "method": "Plane-wave PAW DFT in our DFT code. rev-vdW-DF2 made the structures and vibrations, from starts that learned potentials proposed, and r²SCAN+rVV10, optB88-vdW and RPBE are single points on those structures. optB88-vdW is close kin to rev-vdW-DF2, so their agreement shows little. RPBE has no dispersion, so it binds large fragments too weakly, to the slab and to each other. A star marks what is adsorbed. Energies are electronic, with no zero-point energy unless they say so. PET-MAD ran with D3 dispersion. The slab is Ru64, with its lowest 32 atoms held, in a cell of 1.02 nm² by 22.5 Å, with a dipole correction. Its k-mesh is 2×2 shifted for structures and 3×3 shifted for energies, which are extrapolated from a Gaussian smearing of 0.2 eV. Each energy had a search for lower electronic states. rev-vdW-DF2's also tested for a magnet, and the other methods have spin only where it found one. In a bond or a structure the slab's atoms are marked (s) and the layer's (l), and z is from the slab's highest atom under the layer alone. Atoms count as bonded within 1.22 times the sum of their covalent radii plus 0.1 Å, and hollows of different stacking aren't told apart. Wavenumbers are with the slab held still, so by the reduced mass the stretch of a bond to one of its atoms is too low, by up to about half where that atom is much the lighter. The layer is held still too, so the stretch of a heavy atom's bond to one of its light atoms can be several times too low. The layer's copies are spectators, and whatever the equation names is added to them. Every structure has that same count, which stay whole on the slab but are arranged anew, and its energy is taken against the layer alone, as its own search arranged it, which needn't be the lowest way. What is added can squeeze the spectators into the rest of a small cell, which can cost more than on a wide face at this coverage. Only a metal atom that is added, bare or in a complex, may bond to spectators, and not if one of its ligands is their like. Any other bond to one counts as another species, and so as another step. Whether such a layer would form, or last at a process's temperature, isn't tested here.", "the_layer_alone_in_rev-vdW-DF2": {"copies_by_their_bonds": {"Cl to 2 Ru": 6, "Cl to 3 Ru": 1}}, "known_errors": ["Against 9 binding energies of H, O and small molecules on Ru, Rh and Ir, derived from measurements, the mean absolute error was 0.33 eV (29% of the mean size) in rev-vdW-DF2, 0.49 (43%) in r²SCAN+rVV10, 0.33 (29%) in optB88-vdW and 0.29 (25%) in RPBE. In rev-vdW-DF2, all of them were too strong. RPBE's error is mostly that of NH₃ and two alkanes, which it binds too weakly or not at all. In rev-vdW-DF2, 7 differences between them of over 0.2 eV (0.61 on average) were 25% off, and 100% had the right sign. So rev-vdW-DF2 missed our pass mark (0.2 eV and 25%, with differences under 50% off and 85% right in sign). Trends between faces are barely tested. No measured case had a halogen, a precursor or a large ligand, or was on Mo or a compound.", "That check is of clean faces. Among spectators only two values were checked, water's binding among O on Ru and CO's barrier to burning among O on Rh (with 0.44 of a layer, against the measured 0.5), and the mean absolute error was 0.18 eV (20% of the mean size) in rev-vdW-DF2, 0.33 (37%) in r²SCAN+rVV10, 0.18 (21%) in optB88-vdW and 0.27 (30%) in RPBE. These are too few for a pass.", "A lower arrangement may exist. A fragment that is no step's reactant has seldom had such a start.", "Of 161 random states and tops on covered faces, a search twice as long from another seed found one lower by over 0.1 eV for 29 (18%), by 1.12 eV at most, and only a higher one for 25. It found one for 1 of the 2 that had none.", "In 14 random cases with no spin in the narrower cells, VASP's r²SCAN+rVV10 gave the saddles' heights over their two ends within 0.008 eV of this program's on average (1.0% of their mean size), and 0.04 eV at worst."], "search": "The learned potential PET-MAD relaxed 72 starts, and then 32 changes to the lowest. Some were set aside, as it bonded to a spectator (20 starts). Another learned potential relaxed the lowest again. DFT relaxed 5 of the proposed structures.", "reaction": "NH3(g) → NH2* + 0.5 H2(g)", "its_energy_eV": {"covered": {"rev-vdW-DF2": -0.14, "r²SCAN+rVV10": -0.17, "optB88-vdW": -0.17, "RPBE": 0.52, "range": "0.69 eV, 276% of their mean size (0.03 eV without RPBE)", "signs": "differ, but only by RPBE's"}, "clean": {"rev-vdW-DF2": -0.75, "r²SCAN+rVV10": -0.81, "optB88-vdW": -0.73, "RPBE": -0.18}}, "rise_from_the_clean_face_eV": {"rev-vdW-DF2": 0.6, "r²SCAN+rVV10": 0.64, "optB88-vdW": 0.56, "RPBE": 0.7, "range": "0.14 eV, 22% of their mean size (0.08 eV without RPBE)", "signs": "agree"}, "in_rev-vdW-DF2": {"bonded": "N to 2 Ru", "bonded_on_the_clean_face": "N to 2 Ru", "bonds_to_the_slab_Å": {"N1–Ru(s)": [2.06, 2.11]}, "own_bonds_Å": {"N1–H2": 1.03, "N1–H3": 1.03}, "bader_charge_e": -0.25, "bader_charges_e": {"N1": -1.04, "H2": 0.41, "H3": 0.38}, "work_function_eV": {"the_layer_alone": 5.51, "with_it": 5.38}, "wavenumbers_cm-1": "278 343 515 710 742 809 1493 3235 3381", "to_the_nearest_spectators_Å": ["H2–Cl(l) 2.22", "H3–Cl(l) 2.67", "N1–Cl(l) 3.17"], "structure_Å": "N1 0.00 0.00 1.71; H2 -0.02 0.83 2.32; H3 -0.02 -0.85 2.28; Ru(s) -1.10 0.14 -0.02; Ru(s) 1.50 0.14 0.23; Cl(l) -0.24 3.05 2.27; Cl(l) 0.80 -3.38 2.06; Cl(l) 3.11 0.49 2.06"}, "run_times": ["a search for a fragment's layers with the learned potential PET-MAD (77 atoms): 969 s on 16 vCPUs (AMD EPYC).", "anneals by molecular dynamics, and relaxations with a learned potential, and not DFT (71 atoms): 131 s on one shared H100.", "relaxations with a learned potential, and not DFT, 2 runs (71 to 74 atoms): 1 to 2 s each on one shared H100.", "rev-vdW-DF2 relaxation of a slab in our DFT code, 10 runs (71 to 74 atoms): 69 to 247 s each on 16 vCPUs (AMD EPYC, Intel Xeon).", "rev-vdW-DF2 single point on a slab in our DFT code, with a search for lower electronic states, 3 runs (71 to 74 atoms): 17 to 463 s each on 16 vCPUs (AMD EPYC, Intel Xeon).", "a search for a fragment's poses with the learned potential PET-MAD (67 atoms): 60 s on 16 vCPUs (AMD EPYC).", "a search for a fragment's poses among spectators with the learned potential PET-MAD (74 atoms): 544 s on 16 vCPUs (Intel Xeon).", "r²SCAN+rVV10 single point on a slab in our DFT code, with a search for lower electronic states, 2 runs (71 to 74 atoms): 113 to 212 s each on 16 vCPUs (AMD EPYC, Intel Xeon).", "optB88-vdW single point on a slab in our DFT code, with a search for lower electronic states, 2 runs (71 to 74 atoms): 39 to 59 s each on 16 vCPUs (AMD EPYC).", "RPBE single point on a slab in our DFT code, with a search for lower electronic states, 2 runs (71 to 74 atoms): 28 to 76 s each on 16 vCPUs (AMD EPYC, Intel Xeon).", "rev-vdW-DF2 force constants of an adsorbate by finite differences in our DFT code (74 atoms): 460 s on 16 vCPUs (Intel Xeon)."]}